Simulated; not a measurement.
{"formula": "Sc3Ag4Ga2", "space_group": "C2/m", "property": "Bader charges", "method": {"name": "r²SCAN, with Bader's analysis of the density", "program": "our DFT code", "known_error": "In our tests on over 100 crystals, our DFT code's and VASP's mean charges of an element differed by 0.01 e in the median, and by about 0.3 e at most, in perchlorates, where our DFT code's match a calculation with all the electrons."}, "notes": ["A Bader charge is not an oxidation state: in a salt it's usually smaller, and in an alloy it also counts how the atoms share the space.", "Our own script averages the atoms' charges, and gives any maximum of the density on a bond between two like atoms of a non-metal or metalloid to those atoms.", "Electrons between the atoms, as in an electride, count as an atom's unless the density has a maximum there."], "structure": {"cell": {"a": 10.097, "b": 4.512, "c": 8.481, "beta": 119.64}, "sites": [["Sc", "2a", 0, 0, 0], ["Sc", "4i", 0.3362, 0, 0.3309], ["Ag", "4i", 0.0651, 0, 0.3928], ["Ag", "4i", 0.2848, 0, 0.9416], ["Ga", "4i", 0.387, 0, 0.7177]], "relaxed_in": "r²SCAN", "starting_structure": "a calculated one from the Alexandria database"}, "values": {"mean_charges_e": {"Sc": 1.55, "Ag": -0.92, "Ga": -0.49}, "mean_basin_volumes_Å3": {"Sc": 12.0, "Ag": 23.0, "Ga": 19.9}}, "ground_state": {"method": "r²SCAN", "program": "our DFT code", "energy_above_hull_meV_per_atom": 67, "magnetic_order": "none"}, "repeats": [{"of": "Bader's analysis", "report": ["The program critic2 divided VASP's r²SCAN density of our DFT code's structure among the atoms by Bader's method.", "Bader charges, in e, as each element's mean: Sc +1.54, Ag −0.92 and Ga −0.48."]}], "run_times": {"this_property": ["Our DFT code, r²SCAN single point with Bader charges (9 atoms, 576 k-points): 20 s on 16 vCPUs (AMD EPYC)."]}}